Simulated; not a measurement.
{"formula": "SrIn2CrF8", "space_group": "P-1", "property": "refractive index and optical absorption", "method": {"name": "r²SCAN+U by independent particles, moved to HSE06's gap, without excitons, local fields, phonons or spin–orbit coupling", "program": "dft", "known_error": "We have no test on magnets, and in our tests on 54 other crystals with direct gaps over 1.2 eV, it missed the refractive index measured below the gap by 3% on average."}, "notes": ["In a magnet one shift for all transitions is crude, and those within an ion's own shell, which colour many such crystals, are missing.", "Spin–orbit coupling, which is left out, may change the gap and this spectrum.", "The onsets share the error of HSE06's gap. In our tests on 44 magnetic insulators of 3d metals, HSE06 missed the measured gap, mostly an edge of absorption, by 0.7 eV on average, and was usually too wide.", "Coordinates of k are in the reciprocal axes of the conventional cell.", "The remaining notes are on the crystal's structure and ground state.", "In our tests on five chlorides and bromides, the gap in r²SCAN with a U was up to 1.5 eV too narrow. We have tested no fluoride, whose gap may be several eV too narrow.", "r²SCAN+U can choose the wrong magnetic order, or give one to a crystal that really has none."], "caution": "The crystal's structure or ground state is in some doubt; see the notes after the results.", "structure": {"cell": {"a": 5.146, "b": 5.455, "c": 6.455, "alpha": 92.06, "beta": 93.11, "gamma": 92.04}, "sites": [["Sr", "1a", 0, 0, 0], ["In", "2i", 0.4588, 0.5388, 0.7149], ["Cr", "1b", 0, 0, 0.5], ["F", "2i", 0.0931, 0.7363, 0.681], ["F", "2i", 0.1593, 0.23, 0.7161], ["F", "2i", 0.2976, 0.606, 0.0378], ["F", "2i", 0.3789, 0.1013, 0.2281]], "relaxed_in": "r²SCAN+U (U = 1 eV on Cr)", "starting_structure": "a calculated one from the Alexandria database"}, "values": {"refractive_index_at_long_wavelengths": 1.66, "electronic_permittivity": 2.75, "refractive_index_at_589_nm": 1.69, "refractive_index_at_589_nm_by_polarisation": {"at 4° from a": 1.63, "nearly perpendicular to the ac plane": 1.64, "at 3° from c": 1.81}, "birefringence_at_long_wavelengths": 0.151, "birefringence_at_589_nm": 0.186, "abbe_number": 24, "onset_of_direct_absorption_at_1_per_μm_eV": 3.76, "onset_above_band_gap_eV": 0.62, "onset_of_direct_absorption_at_10_per_μm_eV": 4.57, "direct_absorption_at_589_nm_per_μm": 0, "efficiency_of_an_ideal_solar_cell_0.5_μm_thick_by_direct_absorption_percent": 1.1}, "ground_state": {"method": "r²SCAN+U", "program": "dft", "energy_above_hull_meV_per_atom": 79, "magnetic_order": "ferromagnetic", "kind_of_order_is_decided_in_this_method": false}, "notes_on_the_results": {"notes": ["Every transition is moved up by 1.09 eV, which makes the least direct gap 3.14 eV, as in HSE06. That is also its band gap.", "The transition across r²SCAN+U's least direct gap, at the zone-boundary point k = (0, 0, 0.5), is weak: its Kane energy 2|p|²/m is 0.13 eV, as a mean over polarisations. The first transition at that point whose mean Kane energy is 1 eV or more lies 1.25 eV higher.", "Direct absorption that is under 1 per μm, but can still matter in a thick piece, begins at the least direct gap of 3.14 eV.", "Some polarisation reaches 1 per μm at 3.30 eV, and each has done so by 4.02 eV. But they don't all reach it at once until 4.41 eV.", "Up to 10 eV, the mean ε₂, smoothed, has peaks of 2.2 at 4.9 eV, 1.7 at 6.8 eV and 1.6 at 7.7 eV.", "Sunlight (AM1.5G) offers 1.2 mA/cm² above the band gap of 3.14 eV, of which a film 500 nm thick on a mirror, with no reflection at its front, absorbs 0.4. With only the radiative loss of a perfect absorber with that gap, a film's efficiency would be 1.1%.", "The remaining notes are on the crystal's structure and ground state.", "The magnetic order is undecided, since the lowest states are too close to rank with confidence."]}, "run_times": {"this_property": ["HSE06 single point with band energies (12 atoms, 40 k-points, bands at 5 k-points, spin-polarised): 37 s on 16 vCPUs (AMD EPYC).", "r²SCAN+U single point with independent-particle optics, 2 runs (12 atoms, 210 k-points, spin-polarised): 37 s (1 k-point for the optics, 28 empty bands) and 9.2 min (49 empty bands) on 16 vCPUs (AMD EPYC).", "Together these used 2.8 vCPU-hours."]}}